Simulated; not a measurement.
{"formula": "Cu2CdSiTeSe3", "space_group": "Cm", "property": "point defect", "of": {"defect": "P on Si's site"}, "method": {"name": "r²SCAN supercell at one k-point, searched from several starting structures in PBEsol, corrected for its size, and set against HSE06's band edges", "program": "VASP 6.6.1, with our DFT code for the band edges and the permittivity, and pydefect 0.10.1 for the correction", "known_error": "Twenty donors' levels were 0.15 eV from measured ones on average, but the seven deeper than 0.1 eV were 0.4 off and the worst 1.4; formation energies were 0.5 eV off for Schottky and Frenkel pairs, nearly all in halides, and a like calculation of neutral oxygen vacancies was 0.8 eV off."}, "notes": ["Charges from +1 to −1 were calculated, in a supercell of 48 atoms whose images lie 10.7 Å apart. There, at one mean-value k-point, away from Γ, VASP relaxed eleven defect structures with PBEsol, and then, with r²SCAN, the best at each charge that the defect held. A relaxation stops, often at its first step in the second functional, once it is predicted to gain under 4 meV more in the first or 8 meV in the second, and that gain is counted. One that runs out of steps may have up to 50 meV left. The size correction (after Kumagai and Oba) uses a static permittivity of 11.2 to 12.0 by axis.", "The remaining notes are on the crystal's structure and ground state.", "r²SCAN puts Cu's and Ag's filled d levels too high, so such a compound's gap is typically 0.6 to 1.1 eV too narrow, and can close."], "caution": "Some of these results are doubtful; see the notes after them.", "values": {"host_band_gap_eV": 1.37, "stable_charges": [1, 0, -1], "transition_levels": [{"charges": "+1/0", "above_valence_band_eV": 0.92, "below_conduction_band_eV": 0.45}, {"charges": "0/-1", "above_valence_band_eV": 1.29, "below_conduction_band_eV": 0.08}], "formation_energy_with_fermi_level_at_valence_band_top_eV": {"+1": 0.98, "0": 1.91, "-1": 3.2}, "formation_energy_with_fermi_level_in_mid_gap_eV": 1.67, "growth_for_these_energies": {"favours_the_defect": "most", "chemical_potentials_from_elements_at_0_K_eV": {"P": -0.33, "Si": -0.33}, "in_equilibrium_with": ["the phases into which the crystal would decompose, in its place", "solid Cu₄Si from our own calculations", "solid Cu₃SiSe₄ from OQMD", "solid SiSe₂ (structure by analogy)", "solid Cu₂P from Alexandria"]}, "unpaired_electrons": {"+1": 0, "0": 1, "-1": 0}, "capture_of_a_carrier": {"charge_before": 0, "captures": "hole", "zero_phonon_line_eV": 0.92, "relaxation_energy_eV": 0.2, "mean_phonon_energy_meV": 19, "huang_rhys_factor": 10.6, "classical_barrier_to_nonradiative_capture_eV": 0.66, "emission_peak_if_radiative_eV": 0.72, "emission_width_at_300_K_eV": 0.24}}, "structure": {"cell": {"a": 8.287, "b": 8.237, "c": 6.878, "beta": 126.03}, "sites": [["Cu", "4b", 0, 0.2373, 0], ["Cd", "2a", 0.4943, 0, 0.4776], ["Si", "2a", 0.9767, 0, 0.4798], ["Te", "2a", 0.3524, 0, 0.7599], ["Se", "2a", 0.8913, 0, 0.7448], ["Se", "4b", 0.3576, 0.2779, 0.2237]], "relaxed_in": "r²SCAN", "starting_structure": "a calculated one from the Open Quantum Materials Database"}, "ground_state": {"method": "r²SCAN", "program": "our DFT code", "energy_above_hull_meV_per_atom": 21, "magnetic_order": "none"}, "notes_on_the_results": {"notes": ["Aligned by the mean electrostatic potential, HSE06's valence-band top lies 0.56 eV below r²SCAN's, and its conduction-band bottom 0.12 eV above r²SCAN's, whose gap is 0.69 eV with the supercell's settings. These values leave out spin–orbit coupling, which narrows the ground state's gap by 0.06 eV. Unless it is said below, a deep level stays put while those edges move, so its depth changes by that edge's shift.", "At a charge of +1, it has 3 Se at 2.32 Å and 1 Te at 2.52 Å, where Si had 3 Se at 2.32 Å and 1 Te at 2.52 Å. At a charge of 0, with one unpaired electron and 67% of the atoms' spin on three Se, one P and one Te, it has 3 Se at 2.38 to 2.43 Å and 1 Te at 2.57 Å, where Si had 3 Se at 2.32 Å and 1 Te at 2.52 Å. At a charge of −1, it has 3 Se at 2.44 to 2.54 Å and 1 Te at 2.64 Å, where Si had 3 Se at 2.32 Å and 1 Te at 2.52 Å.", "These energies put the crystal 21 meV per atom above its competing phases of other formulas, which is within the functional's error, so it is taken as level with them, which narrows the chemical potentials' range or fixes them.", "At a charge of 0 the defect can capture a hole from the valence-band top, which frees 0.92 eV. The atoms then move, by 2.7 amu^½ Å in mass-weighted distance, and give 0.20 eV to phonons, so the emission peaks at 0.72 eV. Of that relaxation, 0.04 eV is the correction for the cell's size, mostly for the ions' polarisation beyond it. The motion and its forces are only those within the cell. By the forces that set off that motion, the phonons' mean energy is 19 meV, and so the Huang–Rhys factor is 11. That makes the band 0.14 eV wide at half its height in the cold, and 0.24 eV at 300 K. The two states' parabolas cross 0.66 eV up, which is the classical barrier to capture without light. Any error in HSE06's gap passes into these energies. Stiff modes rule the phonons' mean energy, so the Huang–Rhys factor is a lower bound. In our tests in GaN, this method's emission peaks were 0.15 to 0.9 eV too low.", "Not every starting structure settled in the search for a distortion that traps an electron at a charge of +1, so a lower state at a charge of 0 may have been missed.", "These further numbers aren't settled. At a charge of 0 the search for a trapped electron found one that is bound by 0.55 eV, but only 15% of it lies on its leading atom. The distortion that traps the electron costs 0.24 eV, so that its light would peak at 0.59 eV.", "The level (0/−1) lies inside r²SCAN's own conduction band, and would leave the gap if it moved with that edge to HSE06's. The level (0/−1) lies so near the conduction-band bottom that the charge −1 may not be stable. Only the nearest neighbours are listed, so longer bonds may be left out."]}, "run_times": {"this_property": ["Our DFT code, r²SCAN single point (8 atoms, 60 k-points): 6 s on 4 vCPUs (AMD EPYC 9R45).", "Our DFT code, HSE06 single point with band energies (8 atoms, 75 k-points, bands at 3 k-points): 87 s on 16 vCPUs (Intel Xeon 6975P-C).", "Our DFT code, r²SCAN single point with band energies (8 atoms, 5×5×5 k-mesh, bands at 4 k-points): 13 s on 4 vCPUs (Intel Xeon 6975P-C).", "Our DFT code, r²SCAN DFPT Γ-point phonons, permittivity and Born charges with their ground state (8 atoms, 200 k-points, further k-points of its own for the field's response): 3.0 min on 16 vCPUs (AMD EPYC).", "pydefect, finite-size charge corrections, 15 runs: 2 to 3 s each on 4 vCPUs (AMD EPYC), summing to 35 s.", "Its runs, timed or not, include those on the perfect crystal, and any on an element, but not those behind its hull of competing phases."]}}